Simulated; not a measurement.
{"formula": "CaSn4Te5", "space_group": "I4/mmm", "property": "orbital make-up of the electronic states", "method": {"name": "r²SCAN+rVV10, with Löwdin's projections of the states", "program": "our DFT code", "known_error": "In our tests on 61 crystals, our DFT code and VASP agreed within 0.05 eV on a centre and 1 point on a share nine times in ten, but another choice of orbitals often changes a share by 10 to 60% of itself, and typically moves a centre by 0.1 eV, or by 0.3 for an early metal's d and 0.7 for a metal's p."}, "notes": ["Our DFT code projects the states on free atoms' orbitals, made orthogonal by Löwdin's method, and our own script averages over energy, so counts and shares are approximate.", "A shell's centre is the mean energy of the middle 80% of its filled states, over all its element's atoms, and its marks are the means around their 10% and 90% points. Its count includes its share of the bonds, so a formally empty shell has one too.", "Energies are from the valence-band top, and states are counted down to −17 eV. A shell may have gaps between its marks, so its centre is a mean and needn't be a level. Weight in a distant band can pull a mark far out, and the centre too.", "The shares of the highest filled and the lowest empty state are means over any states that are degenerate with them. Those within 0.3 eV can differ, since a flatter band nearby can outweigh that state.", "The rest of the states lies in shells that aren't named, such as most elements' outer s, or in no orbital, as between the atoms. Most metals' empty p shells aren't projected on, so their neighbours' counts and shares take in part of that weight.", "The empty d shell of Ca is projected on for the shares, and not for the counts.", "The d shell of Ca is wide enough to take in part of the neighbours' states, so its weight in the filled states can be too high.", "These states are calculated without spin–orbit coupling, which would split Sn 5p and Te 5p, and could mix or swap the make-up of the band edges.", "The remaining notes are on the crystal's structure and ground state.", "The ground state's two gaps alone don't show whether spin–orbit coupling has inverted the bands.", "With spin–orbit coupling a gap in r²SCAN+rVV10 is usually too narrow, unless the bands are inverted, so it needn't be nearer the real one than the gap without."], "caution": "The crystal's structure or ground state is in some doubt; see the notes after the results.", "structure": {"cell": {"a": 4.479, "c": 31.822}, "sites": [["Ca", "2a", 0, 0, 0], ["Sn", "4e", 0, 0, 0.2007], ["Sn", "4e", 0, 0, 0.3997], ["Te", "2b", 0, 0, 0.5], ["Te", "4e", 0, 0, 0.1003], ["Te", "4e", 0, 0, 0.3]], "relaxed_in": "r²SCAN+rVV10", "starting_structure": "a calculated one, made by putting other elements into a structure from the Materials Project or the Crystallography Open Database and relaxing it with the learned potential PET-OMat"}, "values": {"filled_shells": {"Sn 5s": {"electrons_per_atom": 1.9, "centre_eV": -6.52, "lower_mark_eV": -9.5, "upper_mark_eV": -1.3}, "Sn 5p": {"electrons_per_atom": 1.9, "centre_eV": null, "lower_mark_eV": null, "upper_mark_eV": -1.6}, "Te 5s": {"electrons_per_atom": 1.8, "centre_eV": -11.64, "lower_mark_eV": -12.4, "upper_mark_eV": -8.5}, "Te 5p": {"electrons_per_atom": 4.5, "centre_eV": -3.03, "lower_mark_eV": -6.0, "upper_mark_eV": -1.3}}, "shares_within_0.3_eV_of_the_valence_band_top_percent": {"Te 5p": 54, "Sn 5s": 30, "Sn 5p": 9, "Ca 3d": 4, "Te 5s": 1, "the rest": 3}, "shares_within_0.3_eV_of_the_conduction_band_bottom_percent": {"Sn 5p": 82, "Te 5s": 10, "Te 5p": 3, "Sn 5s": 1, "the rest": 4}, "shares_of_the_highest_filled_state_percent": {"Te 5p": 52, "Sn 5s": 34, "Ca 3d": 6, "Sn 5p": 3, "Te 5s": 1, "the rest": 3}, "shares_of_the_lowest_empty_state_percent": {"Sn 5p": 77, "Te 5s": 18, "the rest": 4}}, "ground_state": {"method": "r²SCAN+rVV10", "program": "our DFT code", "energy_above_hull_meV_per_atom": 10, "magnetic_order": "none"}, "notes_on_the_results": {"notes": ["Part of Sn 5p lies far down, among the s bands, which pull its lower mark down to −11.0 eV, and can pull its centre too, which comes out at −4.13 eV, so neither is given as a value.", "The remaining notes are on the crystal's structure and ground state.", "In r²SCAN+rVV10, a gap as narrow as this crystal's is often half the real one, or less."]}, "run_times": {"this_property": ["Our DFT code, r²SCAN+rVV10 single point with density of states, 2 runs (10 atoms, 7×7×7 k-mesh, 13×13×13 k-mesh for the density of states): 32 to 38 s each on 16 vCPUs (AMD EPYC).", "Of these, the runs added for the analysis of the shells (methods run: r²SCAN+rVV10) used 8.5 vCPU-minutes.", "Of these, the runs added for the analysis of the band edges (methods run: r²SCAN+rVV10) used 10 vCPU-minutes.", "A calculation may also rest on runs that weren't added for it."]}}